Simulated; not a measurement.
{"formula": "CsBe2InF8", "space_group": "C2/m", "property": "orbital make-up of the electronic states", "method": {"name": "r²SCAN, with Löwdin's projections of the states", "program": "our DFT code", "known_error": "In our tests on 61 crystals, our DFT code and VASP agreed within 0.05 eV on a centre and 1 point on a share nine times in ten, but another choice of orbitals often changes a share by 10 to 60% of itself, and typically moves a centre by 0.1 eV, or by 0.3 for an early metal's d and 0.7 for a metal's p."}, "notes": ["Our DFT code projects the states on free atoms' orbitals, made orthogonal by Löwdin's method, and our own script averages over energy, so counts and shares are approximate.", "A shell's centre is the mean energy of the middle 80% of its filled states, over all its element's atoms, and its marks are the means around their 10% and 90% points. Its count includes its share of the bonds, so a formally empty shell has one too.", "What a shell has below the lowest energy that is counted, as in the 2s bands of N, O and F, is left out, so its count can be short.", "Energies are from the valence-band top, and states are counted down to −12 eV, or −17 for Cs 5p and In 5s. A shell may have gaps between its marks, so its centre is a mean and needn't be a level. Weight in a distant band can pull a mark far out, and the centre too.", "The shares of the highest filled and the lowest empty state are means over any states that are degenerate with them. Those within 0.3 eV can differ, since a flatter band nearby can outweigh that state.", "The rest of the states lies in shells that aren't named, such as most elements' outer s, or in no orbital, as between the atoms. At the lowest empty state it is so large that the named shells are a poor description. Most metals' empty p shells aren't projected on, so their neighbours' counts and shares take in part of that weight.", "The empty d shell of Cs isn't projected on, so the other atoms' shares take in part of that weight.", "These states are calculated without spin–orbit coupling, which would split Cs 5p and In 5p.", "The remaining notes are on the crystal's structure and ground state.", "The gap of a halide in r²SCAN is typically 25 to 35% too narrow, by our tests."], "structure": {"cell": {"a": 8.366, "b": 5.4, "c": 8.661, "beta": 96.04}, "sites": [["Cs", "2a", 0, 0, 0], ["Be", "4i", 0.3784, 0, 0.6964], ["In", "2c", 0, 0, 0.5], ["F", "4i", 0.2466, 0, 0.553], ["F", "4i", 0.3195, 0, 0.8518], ["F", "8j", 0.0144, 0.2646, 0.3274]], "relaxed_in": "r²SCAN", "starting_structure": "a calculated one from the Alexandria database"}, "values": {"filled_shells": {"Cs 5p": {"electrons_per_atom": 5.9, "centre_eV": -3.79, "lower_mark_eV": -4.0, "upper_mark_eV": -2.5}, "In 5s": {"electrons_per_atom": 0.4, "centre_eV": -5.27, "lower_mark_eV": -5.5, "upper_mark_eV": -3.7}, "In 5p": {"electrons_per_atom": 0.5, "centre_eV": -3.53, "lower_mark_eV": -4.5, "upper_mark_eV": -1.9}, "F 2p": {"electrons_per_atom": 5.6, "centre_eV": -1.85, "lower_mark_eV": -4.1, "upper_mark_eV": -0.2}}, "shares_within_0.3_eV_of_the_valence_band_top_percent": {"F 2p": 97, "the rest": 3}, "shares_within_0.3_eV_of_the_conduction_band_bottom_percent": {"In 5s": 48, "F 2p": 13, "In 5p": 1, "the rest": 37}, "shares_of_the_highest_filled_state_percent": {"F 2p": 96, "the rest": 4}, "shares_of_the_lowest_empty_state_percent": {"In 5s": 46, "F 2p": 11, "the rest": 44}}, "ground_state": {"method": "r²SCAN", "program": "our DFT code", "energy_above_hull_meV_per_atom": 15, "magnetic_order": "none"}, "notes_on_the_results": {"notes": ["The highest energy at which Cs 5p holds most of the states is −3.63 eV, with no empty range between that and the next filled states."]}, "run_times": {"this_property": ["Our DFT code, r²SCAN single point with density of states (12 atoms, 108 k-points, 1,008-point k-mesh for the density of states): 27 s on 16 vCPUs (Intel Xeon)."]}}